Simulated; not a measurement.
{"formula": "CdTcO4I", "space_group": "C2/m", "property": "spin–orbit splittings at the band edges", "method": {"name": "r²SCAN with spin–orbit coupling", "program": "dft", "known_error": "In our tests on 11 semiconductors with no atom heavier than tellurium, r²SCAN's split-off energies were typically 5% under the measured ones (in Carrier and Wei, arXiv:cond-mat/0403409), while its gaps are usually too narrow, and its spin splittings have had only one test against measurement (Sakano et al., arXiv:1205.3005)."}, "notes": ["The bands, and so the gap, were made self-consistent with spin–orbit coupling, with no atom moved.", "The crystal has an inversion, which with time reversal keeps every level twofold, so no band's spins are split.", "Coordinates of k are in the reciprocal axes of the conventional cell.", "The remaining notes are on the crystal's structure and ground state.", "The gap of an oxide of Zn, Cd, In or tetravalent Sn in r²SCAN is often half the real one."], "structure": {"cell": {"a": 9.894, "b": 7.362, "c": 10.096, "beta": 119.28}, "sites": [["Cd", "4i", 0.0325, 0, 0.2062], ["Tc", "4i", 0.2856, 0, 0.6547], ["O", "4i", 0.1297, 0, 0.686], ["O", "4i", 0.2213, 0, 0.463], ["O", "8j", 0.102, 0.3121, 0.2654], ["I", "4i", 0.2375, 0, 0.0832]], "relaxed_in": "r²SCAN", "starting_structure": "a calculated one from the Alexandria database"}, "values": {"r²SCAN_gap_without_the_coupling_eV": 1.57, "r²SCAN_gap_with_the_coupling_eV": 1.51, "valence_top_at": "zone-boundary point k = (1, 0, −0.5)", "conduction_bottom_at": "near k = (0.83, 0, −0.58)", "valence_spin_splitting_meV": 0, "valence_spin_splitting_coefficient_α_eV_Å": 0, "conduction_spin_splitting_meV": 0, "conduction_spin_splitting_coefficient_α_eV_Å": 0}, "ground_state": {"method": "r²SCAN", "program": "dft", "energy_above_hull_meV_per_atom": 10, "magnetic_order": "none"}, "notes_on_the_results": {"notes": ["Without the coupling, neither edge is a threefold level that lies clear of the other bands, so no split-off energy is given."]}, "run_times": {"this_property": ["r²SCAN+SOC single point with band energies (14 atoms, 36 k-points, with a search for the band edges over many further k-points): 26 s on 16 vCPUs (Intel Xeon)."]}}